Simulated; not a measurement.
{"material": "amorphous SiO₂/largely crystalline HfO₂ with an oxide layer of 75% Nb and 25% Ga", "family": "dipole layers between amorphous silica and largely crystalline hafnia", "design": {"dopant": "Ga", "codopant": "Nb", "share": 75}, "added_cations_1e14_per_cm2": {"Ga": 1.81, "Nb": 5.44}, "method": "Learned potentials made this structure. NEP89 quenched the two films, and PET-MAD relaxed them, and then, with every mass set to 25 u, melted the middle of the stack at 5000 K, held it at 3200 K for 4.5 ps, cooled it to 1400 K in 9 ps and then to 100 K, and relaxed it. r²SCAN at 500 eV (PAW, Γ point, dipole correction) then relaxed it for up to 12 steps, towards 0.12 eV/Å. Atoms tagged 0 stayed where the potentials put them, and those tagged 2 moved as one body. The undoped stacks' and crystalline oxides' values were calculated beforehand in the DFT code, with the same PAW files. A threshold shift is the vacuum step of a blank, which is the same stack with a layer of HfO₂, less this stack's.", "check_against_measurements": "This method missed its check: for six elements, differences between mean shifts were 0.32 V off, where 0.25 was allowed and predicting no change gives 0.44. That supports a large change's direction, and not its size. The other quantities are unchecked. No measured shift was compared for Ga. No measured shift was compared for Nb.", "limits": "There is no silicon channel, gate metal or fixed charge, and the layer was put at the interface by hand. The potentials have no explicit long-range electrostatics. PET-MAD's energies favour large dipoles more than r²SCAN's do, so it probably exaggerates differences between layers. The slab's free faces can set its gap. The melt's height is fixed by an assumed volume for each oxide, which the added thickness mostly repeats.", "note": "This is one small glass. Its step scatters from glass to glass by 0.6 to 1.2 V, depending on the layer, so only the mean of many is a prediction. A state's shares are as the DFT code divides it among the atoms, and another division would give other shares.", "zero_of_the_shifts": "The blank only adds HfO₂ to HfO₂, which should shift nothing, yet its vacuum step lies 0.26 ± 0.05 V from that of the stack with no layer, for an unknown cause. So the zero of these shifts is unsure by about that much, and those from the blank were mostly more negative than the measured ones. This layer's mean shift is negative from the blank and positive from the stack with no layer, so the calculation doesn't show which way it moves a threshold.", "threshold_shift_of_all_cells_V": {"mean": -0.053, "standard_error": 0.064, "cells": 125, "mean_from_the_stack_with_no_layer": 0.201}, "r2SCAN": {"vacuum_step_hafnia_less_silica_eV": -1.929, "slab_gap_eV": 3.284, "highest_filled_state_shares": {"Si": 0.0, "O": 0.94, "Hf": 0.06, "Ga": 0.0, "Nb": 0.0}, "lowest_empty_state_shares": {"Si": 0.0, "O": 0.31, "Hf": 0.05, "Ga": 0.0, "Nb": 0.63}, "threshold_shift_V": 0.236, "largest_force_left_eV_per_angstrom": 0.064, "dopants": {"Ga": {"effective_coordination_number": 4.41, "oxygen_bond_angstrom": 1.883, "share_of_its_oxygens_on_Si": 0.25, "share_of_its_oxygens_on_Hf": 0.5}, "Nb": {"effective_coordination_number": 4.53, "oxygen_bond_angstrom": 1.914, "share_of_its_oxygens_on_Si": 0.28, "share_of_its_oxygens_on_Hf": 0.52}}, "Si_O_Si_bridges": 43, "oxygens_on_one_Si": 10, "O_O_bonds": 0}, "structure_from_the_learned_potentials": {"cell_angstrom": [10.5, 10.5, 30.0], "elements": "Si O O O O O Si O O O O O Si Si O Si O O O Si O O O Si O Si Si Si O O Si Si O Si Si Si O O O Si Si O Si O O Si O O O O O Si O Si O O O O Si O Si O Si O O O O O O O O O O O O O O O Hf Hf O O O O O Hf Hf Hf Hf O O O O O O O Hf O Hf Hf O Hf O Hf Hf O O O O O Hf O O O O O O Hf O O O Hf O O Hf Hf O Hf O O Hf O Hf Hf O Hf O O O O O O Hf Hf O O Ga O O Nb O O O O O O O Nb O O Nb Ga Nb O Nb O Nb O O O", "tags": "11011111001111111000010010000111011000100000100000101010101000101110011111122212122121211121221121222221222111211212211212111112221221221112221111111111111111111111111111", "positions_angstrom": [[9.528, 0.654, 11.609], [1.466, 4.875, 12.978], [5.498, 1.942, 7.999], [4.536, 9.694, 11.594], [9.661, 9.511, 11.384], [6.045, 5.184, 11.12], [2.54, 6.772, 9.633], [0.221, 9.412, 14.838], [8.62, 5.064, 6.899], [3.021, 6.167, 8.205], [3.217, 1.061, 12.648], [7.574, 3.215, 10.639], [5.051, 8.362, 10.844], [7.149, 2.357, 11.961], [4.041, 5.686, 12.784], [8.038, 4.748, 13.438], [5.058, 4.718, 16.522], [2.45, 4.68, 5.996], [6.457, 4.384, 8.228], [3.416, 8.642, 6.46], [3.221, 0.674, 7.639], [8.188, 5.696, 9.483], [1.993, 8.897, 7.256], [6.089, 3.212, 7.177], [9.878, 2.896, 16.475], [8.752, 9.887, 7.521], [2.376, 6.126, 6.69], [6.188, 8.374, 8.011], [5.011, 3.895, 6.173], [3.306, 3.45, 11.715], [2.791, 4.916, 12.06], [4.01, 2.03, 11.623], [9.232, 0.253, 6.222], [7.599, 4.841, 10.718], [10.464, 10.247, 16.205], [0.744, 7.982, 7.783], [3.233, 3.182, 7.992], [9.786, 8.64, 7.694], [1.155, 7.585, 9.321], [7.53, 5.58, 8.015], [8.826, 3.444, 6.8], [0.48, 1.343, 7.839], [0.002, 1.269, 6.28], [3.533, 9.895, 5.43], [2.288, 5.606, 10.696], [3.462, 3.5, 6.392], [7.404, 2.807, 6.329], [4.726, 8.61, 7.393], [8.807, 0.345, 8.84], [3.287, 2.171, 5.486], [3.605, 9.442, 14.191], [3.953, 1.818, 8.541], [10.417, 9.103, 17.422], [2.821, 0.724, 6.033], [5.568, 2.079, 12.016], [9.991, 2.781, 5.873], [3.838, 1.526, 10.09], [9.069, 2.975, 8.342], [5.609, 5.986, 12.473], [6.768, 6.92, 7.593], [9.789, 1.638, 8.9], [0.836, 6.633, 6.852], [3.38, 9.952, 12.705], [7.237, 9.408, 7.347], [3.741, 7.664, 10.217], [10.19, 1.638, 10.47], [7.963, 0.973, 11.855], [3.229, 7.18, 5.779], [1.272, 0.677, 5.519], [8.535, 5.254, 11.965], [7.591, 3.176, 13.301], [6.094, 8.593, 9.622], [1.279, 3.747, 18.403], [0.988, 5.162, 20.587], [1.448, 6.93, 18.851], [10.038, 5.41, 24.521], [1.981, 5.415, 24.56], [7.549, 3.667, 22.752], [10.458, 0.262, 20.498], [0.833, 0.16, 24.141], [3.246, 2.36, 16.591], [10.076, 3.659, 22.564], [1.982, 8.909, 24.56], [6.994, 2.122, 16.73], [4.783, 5.421, 24.502], [7.295, 0.148, 20.442], [3.414, 8.914, 23.026], [10.353, 3.45, 20.469], [2.555, 5.25, 19.21], [5.827, 9.349, 20.161], [4.784, 1.921, 24.504], [8.759, 9.296, 20.914], [10.075, 7.161, 22.564], [4.824, 7.166, 22.544], [6.438, 3.757, 18.814], [7.574, 5.92, 17.087], [8.666, 5.417, 23.048], [2.078, 6.854, 14.763], [8.666, 1.917, 23.048], [0.834, 7.162, 24.143], [7.551, 7.169, 22.753], [6.074, 0.169, 24.136], [4.783, 8.919, 24.5], [3.363, 0.31, 17.006], [0.835, 3.661, 24.143], [2.295, 0.161, 22.742], [4.823, 3.664, 22.547], [3.932, 3.752, 18.895], [5.14, 10.474, 16.14], [6.061, 1.686, 20.638], [6.076, 3.668, 24.135], [10.196, 6.681, 16.044], [7.634, 0.391, 18.485], [7.223, 5.419, 24.565], [8.992, 3.728, 18.905], [2.298, 3.664, 22.745], [10.038, 8.918, 24.52], [7.018, 10.475, 16.644], [3.612, 2.002, 20.971], [1.985, 1.911, 24.56], [1.406, 4.337, 15.587], [6.076, 7.169, 24.132], [4.961, 7.459, 15.862], [3.62, 5.55, 20.886], [4.98, 7.241, 20.392], [7.624, 5.382, 19.37], [6.438, 7.065, 18.899], [3.415, 1.914, 23.028], [7.226, 1.92, 24.57], [7.548, 0.171, 22.754], [5.142, 3.485, 20.517], [7.223, 8.92, 24.566], [3.414, 5.416, 23.028], [4.164, 0.206, 20.254], [2.295, 7.164, 22.741], [8.666, 8.92, 23.046], [6.16, 5.389, 20.758], [0.981, 1.912, 20.809], [4.709, 1.081, 18.412], [4.822, 0.167, 22.547], [10.043, 1.911, 24.516], [10.074, 0.158, 22.561], [0.013, 6.973, 20.447], [5.154, 2.903, 17.437], [4.087, 6.564, 18.512], [10.064, 1.226, 18.672], [1.586, 8.738, 18.413], [1.224, 0.821, 16.4], [10.398, 0.665, 12.975], [0.561, 5.892, 14.29], [10.385, 7.315, 13.187], [9.184, 6.925, 18.932], [9.287, 4.969, 14.399], [8.844, 1.711, 20.931], [2.578, 10.331, 18.884], [9.007, 0.497, 16.175], [5.74, 7.541, 12.062], [5.549, 6.361, 17.164], [2.696, 8.872, 16.841], [0.716, 8.902, 20.194], [8.925, 7.358, 17.069], [3.288, 8.058, 15.304], [1.32, 2.967, 16.695], [3.573, 8.761, 20.904], [0.268, 9.186, 12.926], [6.626, 5.594, 13.696], [8.759, 2.189, 17.744], [1.984, 9.221, 12.21], [7.716, 8.603, 16.37], [8.961, 5.406, 20.932]]}, "structure_after_r2SCAN": {"cell_angstrom": [10.5, 10.5, 30.0], "elements": "Si O O O O O Si O O O O O Si Si O Si O O O Si O O O Si O Si Si Si O O Si Si O Si Si Si O O O Si Si O Si O O Si O O O O O Si O Si O O O O Si O Si O Si O O O O O O O O O O O O O O O Hf Hf O O O O O Hf Hf Hf Hf O O O O O O O Hf O Hf Hf O Hf O Hf Hf O O O O O Hf O O O O O O Hf O O O Hf O O Hf Hf O Hf O O Hf O Hf Hf O Hf O O O O O O Hf Hf O O Ga O O Nb O O O O O O O Nb O O Nb Ga Nb O Nb O Nb O O O", "tags": "11011111001111111000010010000111011000100000100000101010101000101110011111122212122121211121221121222221222111211212211212111112221221221112221111111111111111111111111111", "positions_angstrom": [[9.57, 0.783, 11.688], [1.567, 5.153, 13.119], [5.498, 1.942, 7.999], [4.556, 9.791, 11.538], [9.728, 9.642, 11.563], [6.169, 5.314, 11.156], [2.559, 6.8, 9.632], [0.358, 9.76, 15.024], [8.62, 5.064, 6.899], [3.021, 6.167, 8.205], [3.382, 1.159, 12.728], [7.709, 3.35, 10.688], [5.052, 8.435, 10.824], [7.225, 2.529, 12.007], [4.15, 5.748, 12.822], [8.162, 4.945, 13.47], [5.149, 5.022, 16.817], [2.45, 4.68, 5.996], [6.457, 4.384, 8.228], [3.416, 8.642, 6.46], [3.221, 0.674, 7.639], [8.239, 5.754, 9.454], [1.993, 8.897, 7.256], [6.089, 3.212, 7.177], [9.988, 3.169, 16.746], [8.752, 9.887, 7.521], [2.376, 6.126, 6.69], [6.188, 8.374, 8.011], [5.011, 3.895, 6.173], [3.268, 3.526, 11.83], [2.848, 5.034, 12.138], [4.063, 2.157, 11.653], [9.232, 0.253, 6.222], [7.72, 4.971, 10.754], [10.574, 10.523, 16.427], [0.744, 7.982, 7.783], [3.233, 3.182, 7.992], [9.786, 8.64, 7.694], [1.163, 7.589, 9.32], [7.53, 5.58, 8.015], [8.826, 3.444, 6.8], [0.48, 1.343, 7.839], [0.002, 1.269, 6.28], [3.533, 9.895, 5.43], [2.354, 5.672, 10.745], [3.462, 3.5, 6.392], [7.404, 2.807, 6.329], [4.726, 8.61, 7.393], [8.807, 0.345, 8.84], [3.287, 2.171, 5.486], [3.916, 9.504, 14.204], [3.953, 1.818, 8.541], [10.527, 9.345, 17.611], [2.821, 0.724, 6.033], [5.633, 2.294, 12.0], [9.991, 2.781, 5.873], [3.857, 1.642, 10.12], [9.069, 2.975, 8.342], [5.698, 6.11, 12.498], [6.768, 6.92, 7.593], [9.789, 1.638, 8.9], [0.836, 6.633, 6.852], [3.524, 10.051, 12.766], [7.237, 9.408, 7.347], [3.744, 7.735, 10.194], [10.202, 1.672, 10.466], [8.008, 1.122, 11.955], [3.229, 7.18, 5.779], [1.272, 0.677, 5.519], [8.662, 5.418, 11.984], [7.673, 3.378, 13.33], [6.112, 8.618, 9.615], [1.425, 4.041, 18.592], [1.043, 5.446, 20.822], [1.532, 7.225, 19.107], [10.081, 5.705, 24.793], [2.024, 5.711, 24.832], [7.592, 3.962, 23.024], [10.527, 0.555, 20.775], [0.876, 0.455, 24.413], [3.364, 2.654, 16.824], [10.118, 3.954, 22.836], [2.025, 9.204, 24.832], [7.086, 2.403, 16.955], [4.826, 5.717, 24.774], [7.373, 0.429, 20.668], [3.456, 9.209, 23.298], [10.402, 3.744, 20.756], [2.639, 5.545, 19.476], [5.901, 9.629, 20.455], [4.827, 2.216, 24.776], [8.815, 9.586, 21.185], [10.118, 7.456, 22.836], [4.867, 7.461, 22.815], [6.574, 3.954, 19.109], [7.642, 6.202, 17.374], [8.709, 5.712, 23.32], [2.172, 7.124, 14.982], [8.708, 2.212, 23.32], [0.876, 7.457, 24.414], [7.594, 7.464, 23.024], [6.117, 0.465, 24.408], [4.826, 9.214, 24.772], [3.449, 0.615, 17.302], [0.878, 3.956, 24.415], [2.338, 0.457, 23.014], [4.866, 3.96, 22.819], [4.055, 4.073, 19.166], [5.209, 10.756, 16.428], [6.116, 1.934, 20.944], [6.118, 3.963, 24.407], [10.233, 6.883, 16.226], [7.648, 0.646, 18.697], [7.266, 5.714, 24.837], [9.111, 4.021, 19.154], [2.34, 3.96, 23.017], [10.081, 9.213, 24.792], [7.116, 10.754, 16.837], [3.672, 2.298, 21.238], [2.028, 2.206, 24.832], [1.494, 4.615, 15.769], [6.118, 7.464, 24.404], [5.056, 7.767, 16.146], [3.662, 5.855, 21.166], [5.04, 7.536, 20.664], [7.697, 5.658, 19.63], [6.518, 7.365, 19.188], [3.458, 2.209, 23.3], [7.269, 2.216, 24.842], [7.59, 0.466, 23.026], [5.223, 3.746, 20.795], [7.266, 9.216, 24.838], [3.456, 5.712, 23.3], [4.254, 0.5, 20.544], [2.338, 7.459, 23.013], [8.708, 9.215, 23.318], [6.217, 5.658, 21.002], [1.042, 2.21, 21.066], [4.759, 1.419, 18.716], [4.865, 0.462, 22.819], [10.086, 2.206, 24.788], [10.116, 0.453, 22.833], [0.075, 7.268, 20.698], [5.263, 3.198, 17.702], [4.161, 6.87, 18.79], [10.074, 1.461, 18.95], [1.676, 9.013, 18.63], [1.316, 1.105, 16.69], [10.453, 0.891, 13.043], [0.673, 6.139, 14.47], [10.445, 7.57, 13.43], [9.276, 7.197, 19.175], [9.393, 5.176, 14.456], [8.9, 2.007, 21.202], [2.692, 10.554, 19.149], [9.12, 0.778, 16.425], [5.743, 7.66, 12.067], [5.629, 6.672, 17.449], [2.774, 9.191, 17.01], [0.761, 9.195, 20.425], [9.03, 7.614, 17.3], [3.398, 8.35, 15.492], [1.444, 3.262, 16.904], [3.639, 9.052, 21.187], [0.348, 9.424, 13.117], [6.748, 5.792, 13.712], [8.836, 2.478, 17.985], [2.063, 9.378, 12.406], [7.84, 8.876, 16.616], [9.014, 5.704, 21.2]]}, "run_times": ["melt and quench of 2 cells with the learned potential PET-MAD, 64 runs (170 atoms): 2,083 to 6,668 s each on 4 vCPUs (AMD EPYC, Intel Xeon).", "r²SCAN relaxation, 128 runs (170 atoms): 102 to 1,479 s each on 16 vCPUs (AMD EPYC, Intel Xeon).", "HSE06 single point, 4 runs (170 atoms): 487 to 857 s each on 16 vCPUs (AMD EPYC, Intel Xeon)."]}